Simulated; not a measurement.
{"formula": "CrN2Se2", "space_group": "C2/m", "property": "band gap", "method": {"name": "HSE06, without phonons or spin–orbit coupling", "program": "dft", "known_error": "In our tests HSE06 left no gap in two magnets that are measured to have one of about 1 eV or more."}, "notes": ["The calculation keeps the crystal's symmetry, so it could miss a gap that needs orbitals or charges to order, or atoms to pair.", "The remaining notes are on the crystal's structure and ground state.", "r²SCAN+rVV10 can give a metal moments that are too large, or that the real one lacks, and can choose the wrong order."], "caution": "The crystal's structure or ground state is in some doubt; see the notes after the results.", "structure": {"cell": {"a": 5.862, "b": 3.344, "c": 10.362, "beta": 96.45}, "sites": [["Cr", "2a", 0, 0, 0], ["N", "4i", 0.4489, 0, 0.4525], ["Se", "4i", 0.3011, 0, 0.8496]], "relaxed_in": "r²SCAN+rVV10", "starting_structure": "a calculated one from the Alexandria database"}, "values": {"band_gap_eV": 0.0}, "ground_state": {"method": "r²SCAN+rVV10", "program": "dft", "energy_above_hull_meV_per_atom": 59, "band_gap_eV": 0.0, "magnetic_order": "antiferromagnetic"}, "notes_on_the_results": {"notes": ["The valence and conduction bands overlap, by at least 0.11 eV.", "The remaining notes are on the crystal's structure and ground state.", "In its magnetic order, a distortion shifts atoms by up to 0.07 Å, which is averaged out in the structure that is given.", "The ground state's bands, in r²SCAN+rVV10, touch or overlap only slightly, and that functional can close a real gap."]}, "run_times": {"this_property": ["HSE06 single point with band energies, 2 runs (20 atoms, 40 k-points, bands at 10 k-points, spin-polarised): 64 to 66 s each on 32 vCPUs (AMD EPYC).", "PBEsol+U single point, 6 runs (20 atoms, 8 k-points, spin-polarised): 10 to 17 s each on 4 vCPUs (AMD EPYC), summing to 86 s.", "PBEsol+U search for the lowest filling of the orbitals (20 atoms, 8 k-points, spin-polarised, light settings): 17 s on 4 vCPUs (AMD EPYC).", "Together these used 76 vCPU-minutes."]}}